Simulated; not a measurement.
{"formula": "Ti2CoZn2", "space_group": "I4/mmm", "property": "magnetic moments under pressure", "method": {"name": "r²SCAN, from cells of slightly less and more volume with the shape and atoms relaxed, at 0 K", "program": "dft", "known_error": "In our tests of r²SCAN on three strongly magnetic metals, the net moment's fall with pressure was within 12% of the measured one in two of them, but three times too small in YFe₂, and in 29 crystals whose d ln m/d ln V was 1 or more, another meta-GGA found no magnetic order in half, and typically differed by a factor of two in the rest."}, "notes": ["The remaining notes are on the crystal's structure and ground state.", "r²SCAN puts the magnetic metals Cr, Fe and Co too low in energy beside many of their compounds, so one that has been made can seem unstable, most of all where that element is among its competing phases.", "r²SCAN can give a metal moments that are too large, or that the real one lacks, and can choose the wrong order."], "caution": "The crystal's structure or ground state is in some doubt; see the notes after the results.", "values": {"log_moment_slope_with_log_volume": 1.72, "hydrostatic_bulk_modulus_GPa": 119}, "structure": {"cell": {"a": 2.897, "c": 17.085}, "sites": [["Ti", "4e", 0, 0, 0.4084], ["Co", "2a", 0, 0, 0], ["Zn", "4e", 0, 0, 0.2028]], "relaxed_in": "r²SCAN", "starting_structure": "a calculated one from the Alexandria database"}, "ground_state": {"method": "r²SCAN", "program": "dft", "energy_above_hull_meV_per_atom": 117, "magnetic_order": "ferrimagnetic"}, "notes_on_the_results": {"notes": ["With 2% less and more volume (steps of 0.02 in ln V), and the shape and atoms relaxed, in the same magnetic order, the pressure changes by +2.47 and −2.28 GPa, which is a bulk modulus of 119 GPa. Each 1% of volume changes a by 0.39% and c by 0.23%.", "The integral of the spin density's size, which is 0.60 μB per atom, changes by −3.66% when squeezed and by +3.22% when stretched, so d ln m/d ln V is 1.72. The net moment changes by −0.050 and +0.040 μB per formula unit.", "The remaining notes are on the crystal's structure and ground state.", "In its magnetic order, a distortion strains the crystal by up to 1.0% and shifts atoms by up to 0.03 Å, which is averaged out in the structure that is given."]}, "run_times": {"this_property": ["r²SCAN relaxation in a fixed cell, 9 runs (10 atoms, 720 k-points, spin-polarised): from 43 s to 2.2 min (both of those: 4 steps) on 16 vCPUs, summing to 11 min."]}}